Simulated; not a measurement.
{"formula": "ZnGe2Cl6", "space_group": "C2/c", "property": "orbital make-up of the electronic states", "method": {"name": "r²SCAN+rVV10, with Löwdin's projections of the states", "program": "our DFT code", "known_error": "In our tests on 61 crystals, our DFT code and VASP agreed within 0.05 eV on a centre and 1 point on a share nine times in ten, but another choice of orbitals often changes a share by 10 to 60% of itself, and typically moves a centre by 0.1 eV, or by 0.3 for an early metal's d and 0.7 for a metal's p."}, "notes": ["Our DFT code projects the states on free atoms' orbitals, made orthogonal by Löwdin's method, and our own script averages over energy, so counts and shares are approximate.", "A shell's centre is the mean energy of the middle 80% of its filled states, over all its element's atoms, and its marks are the means around their 10% and 90% points. Its count includes its share of the bonds, so a formally empty shell has one too.", "In our tests against measurement (in arXiv:1505.05245 and arXiv:2007.11150), r²SCAN put the d states of Zn and Cd 1.6 to 3.2 eV too high.", "Energies are from the valence-band top, and states are counted down to −17 eV. A shell may have gaps between its marks, so its centre is a mean and needn't be a level. Weight in a distant band can pull a mark far out, and the centre too.", "The shares of the highest filled and the lowest empty state are means over any states that are degenerate with them. Those within 0.3 eV can differ, since a flatter band nearby can outweigh that state.", "The rest of the states lies in shells that aren't named, such as most elements' outer s, or in no orbital, as between the atoms. Most metals' empty p shells aren't projected on, so their neighbours' counts and shares take in part of that weight.", "The remaining notes are on the crystal's structure and ground state.", "The gap of a halide in r²SCAN+rVV10 is typically 25 to 35% too narrow, by our tests."], "values": {"filled_shells": {"Zn 3d": {"electrons_per_atom": 10.0, "centre_eV": -6.13, "lower_mark_eV": -6.4, "upper_mark_eV": -4.9}, "Ge 4s": {"electrons_per_atom": 1.9, "centre_eV": -5.57, "lower_mark_eV": -10.7, "upper_mark_eV": -0.5}, "Ge 4p": {"electrons_per_atom": 1.6, "centre_eV": null, "lower_mark_eV": null, "upper_mark_eV": -0.9}, "Cl 3p": {"electrons_per_atom": 5.4, "centre_eV": -2.64, "lower_mark_eV": -5.2, "upper_mark_eV": -1.3}}, "shares_within_0.3_eV_of_the_valence_band_top_percent": {"Cl 3p": 59, "Ge 4s": 28, "Ge 4p": 10, "Zn 3d": 1, "the rest": 1}, "shares_within_0.3_eV_of_the_conduction_band_bottom_percent": {"Ge 4p": 61, "Cl 3p": 17, "Ge 4s": 5, "the rest": 17}, "shares_of_the_highest_filled_state_percent": {"Cl 3p": 59, "Ge 4s": 29, "Ge 4p": 10, "Zn 3d": 1, "the rest": 1}, "shares_of_the_lowest_empty_state_percent": {"Ge 4p": 60, "Cl 3p": 17, "Ge 4s": 7, "the rest": 16}}, "structure": {"cell": {"a": 11.85, "b": 16.754, "c": 5.599, "beta": 122.26}, "sites": [["Zn", "4e", 0, 0.1861, 0.25], ["Ge", "8f", 0.1438, 0.4004, 0.1533], ["Cl", "8f", 0.1163, 0.1019, 0.628], ["Cl", "8f", 0.128, 0.2552, 0.1317], ["Cl", "8f", 0.1609, 0.4113, 0.5822]], "relaxed_in": "r²SCAN+rVV10", "starting_structure": "a calculated one from the Alexandria database"}, "ground_state": {"method": "r²SCAN+rVV10", "program": "our DFT code", "energy_above_hull_meV_per_atom": 36, "magnetic_order": "none"}, "notes_on_the_results": {"notes": ["Part of Ge 4p lies far down, among the s bands, which pull its lower mark down to −15.1 eV, and can pull its centre too, which comes out at −4.85 eV, so neither is given as a value."]}, "run_times": {"this_property": ["Our DFT code, r²SCAN+rVV10 single point with density of states (18 atoms, 5×5×5 k-mesh, 11×11×11 k-mesh for the density of states): 59 s on 16 vCPUs (AMD EPYC)."]}}